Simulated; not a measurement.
{"formula": "V2O(PO4)2", "space_group": "Pnma", "property": "effective masses", "method": {"name": "r²SCAN+U without spin–orbit coupling or phonons, as the bare bands' conductivity masses, averaged over each edge's carriers at 300 K", "program": "The DFT code and BoltzTraP2 26.3.1"}, "notes": ["A carrier's mass is the harmonic mean over directions.", "The distance to the next band is the least at one k-point, among the states within 0.1 eV of the edge.", "A density-of-states mass is that of one band with both spins which would hold as many carriers.", "The moments are held in their order, which a real crystal may have lost at 300 K. Another order, even of nearly the same energy, can halve or double a heavy mass.", "Values are capped at 50 mₑ. A heavier mass is only rough, and the interpolation's noise can make it far too light.", "These masses can depend strongly on the U, and with the same U two codes differed by a quarter in one of our tests. Real carriers in such a crystal may hop as small polarons, which are left out.", "Coordinates of k are in the reciprocal axes of the conventional cell.", "The remaining notes are on the crystal's structure and ground state.", "r²SCAN+U can choose the wrong magnetic order, or give one to a crystal that really has none.", "A U can give moments to a compound with one d electron that really has none, as it does the metal SrVO₃, and VO₂, whose ions really pair."], "caution": "Some of these results are doubtful; see the notes after them.", "structure": {"cell": {"a": 13.864, "b": 6.162, "c": 7.637}, "sites": [["V", "4a", 0, 0, 0], ["V", "4c", 0.1284, 0.25, 0.3483], ["P", "4c", 0.3084, 0.25, 0.405], ["P", "4c", 0.4404, 0.25, 0.8548], ["O", "4c", 0.0127, 0.25, 0.5011], ["O", "4c", 0.0437, 0.25, 0.1379], ["O", "4c", 0.224, 0.25, 0.536], ["O", "4c", 0.252, 0.25, 0.2303], ["O", "4c", 0.4899, 0.25, 0.6685], ["O", "8d", 0.1241, 0.5498, 0.3542], ["O", "8d", 0.1266, 0.5492, 0.9264]], "relaxed_in": "r²SCAN+U (U = 1 eV on V)", "starting_structure": "a calculated one from the Alexandria database"}, "values": {"electron_mass_mₑ": 47, "electron_masses_by_direction_mₑ": {"along b": 30, "along a": 35, "along c": "over 50"}, "electron_density_of_states_mass_mₑ": 17, "effective_density_of_conduction_states_at_300_K_per_cm3": 1.7e+21, "conduction_bottom_at": "zone-boundary point k = (0, 0.5, 0.5)", "distance_to_the_next_conduction_band_of_its_spin_eV": 0.0, "distance_to_the_conduction_bottom_of_the_other_spin_eV": 0.88, "hole_mass_mₑ": 22, "hole_masses_by_direction_mₑ": {"along b": 13, "along c": 31, "along a": 39}, "hole_density_of_states_mass_mₑ": 11, "effective_density_of_valence_states_at_300_K_per_cm3": 9.2e+20, "valence_top_at": "zone-boundary point k = (0.5, 0, 0.5)", "distance_to_the_next_valence_band_of_its_spin_eV": 0.0, "distance_to_the_valence_top_of_the_other_spin_eV": 1.16}, "ground_state": {"method": "r²SCAN+U", "program": "dft", "energy_above_hull_meV_per_atom": 64, "magnetic_order": "ferromagnetic"}, "notes_on_the_results": {"notes": ["Electrons, whose edge lies at the zone-boundary point k = (0, 0.5, 0.5): 30.3 mₑ along b, 35.1 along a and 380 along c, with a harmonic mean of 46.8. Their density-of-states mass, that of one band with both spins which would hold as many carriers as all their valleys do, is 16.6 mₑ. Two bands of one spin meet at the edge, to within 5 meV. The other spin's edge lies about 0.88 eV higher.", "Two bands of one spin meet at the valence top, to within 5 meV.", "HSE06 puts the conduction bottom near k = (0, 0.46, 0), so the electrons' masses may differ from these.", "HSE06 puts the valence top near k = (0, 0.46, 0), so the holes' masses may differ from these.", "The gap of these bands, 1.06 eV, is well under HSE06's, 2.58, but HSE06 can overstate the gaps of such compounds, so either may be the nearer.", "A check of the slopes at some points suggests that the interpolation makes the electrons about 9% too heavy.", "The remaining notes are on the crystal's structure and ground state.", "Another structure of this formula, one from the Materials Project in space group Pbcn, lies 57 meV per atom below the crystal."], "on_the_method": {"known_error": "We have no test on magnets or on bands as narrow as its electrons' and holes', whose masses depend strongly on the functional and the U, and whose real carriers often hop as small polarons."}}, "run_times": {"this_property": ["r²SCAN+U single point with band energies, 8 runs (52 atoms, 64 k-points, spin-polarised): from 25 s (bands at 1 k-point) to 6.6 min (bands at 160 k-points) on 16 vCPUs, summing to 20 min.", "BoltzTraP2, band interpolation and Boltzmann transport (52 atoms, 22 bands, 152 irreducible k-points): 5 s on 4 vCPUs (AMD EPYC).", "Together these used 5.5 vCPU-hours."]}}